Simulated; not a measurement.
{"formula": "Tl2CuNiF6", "space_group": "P4/mmm", "property": "electric field gradients and quadrupole couplings", "method": {"name": "r²SCAN+U (U = 3 eV on Cu and 2.4 eV on Ni)", "program": "our DFT code", "known_error": "In our tests on 74 crystals, none a known magnet or with a U, 83 quadrupole couplings lay typically 10% from the measured ones, but small ones can be far off, and in four salts with nearly degenerate d orbitals Fe's Mössbauer splittings were mostly 1.6 to 3 times too large."}, "notes": ["The gradients are for atoms at rest. Vzz is the tensor's principal value of largest size. A coupling is the size of eQVzz/h, for the isotope's tabulated quadrupole moment Q (Stone, IAEA, INDC(NDS)-0833, 2021). A site's number counts its element's sites in the structure's order.", "Spin–orbit coupling is left out, which can move the gradients at and beside Tl. In our tests it moved some heavy elements' by next to nothing, and Bi's in Bi₂Se₃ by over half.", "The gradient at Ni is less sure than the known error says. In our repeats of gradients over 0.3 × 10²¹ V/m² that passed our other checks, our DFT code's and VASP's sizes differed by over a quarter at 17 of 48 sites of Ni and 12 of 44 of Ir, against 4% of all others.", "We haven't compared a gradient at Tl with measurement, so the known error doesn't cover it.", "The gradients are those of the magnetic state, whose order, uneven filling of the orbitals or slight distortion can give a site a gradient or an asymmetry that the structure's symmetry forbids. Where it makes a site's atoms differ, the largest is given. An NQR line leaves out the hyperfine field of that order, which would split it.", "The remaining notes are on the crystal's structure and ground state.", "In our tests on five chlorides and bromides, the gap in r²SCAN with a U was up to 1.5 eV too narrow. We have tested no fluoride, whose gap may be several eV too narrow.", "r²SCAN+U can choose the wrong magnetic order, or give one to a crystal that really has none.", "Where Cu is beyond divalent, the gap and the moments can be false: r²SCAN with a U gave both to LaCuO₃, whose films are paramagnetic metals (Wang et al., arXiv:2504.07369, 2025)."], "caution": "The crystal's structure or ground state is in some doubt; see the notes after the results.", "values": {"sites": {"Tl": {"Vzz_1e21_V_per_m2": 2.8, "asymmetry": 0.0}, "Cu": {"Vzz_1e21_V_per_m2": -30.1, "asymmetry": 0.0, "Vzz_axis": "along c (towards a neighbouring F)", "isotope": "63Cu", "quadrupole_coupling_size_MHz": 160, "highest_NQR_line_MHz": 80.0}, "Ni": {"Vzz_1e21_V_per_m2": 0.59, "asymmetry": 0.03, "isotope": "61Ni", "quadrupole_coupling_size_MHz": 2.29, "highest_NQR_line_MHz": 1.15}, "F1": {"Vzz_1e21_V_per_m2": 10.2, "asymmetry": 0.0}, "F2": {"Vzz_1e21_V_per_m2": 14.5, "asymmetry": 0.05}, "F3": {"Vzz_1e21_V_per_m2": 8.05, "asymmetry": 0.0}}}, "structure": {"cell": {"a": 4.009, "c": 8.578}, "sites": [["Tl", "2g", 0, 0, 0.2574], ["Cu", "1c", 0.5, 0.5, 0], ["Ni", "1d", 0.5, 0.5, 0.5], ["F", "2e", 0, 0.5, 0.5], ["F", "2f", 0, 0.5, 0], ["F", "2h", 0.5, 0.5, 0.2615]], "relaxed_in": "r²SCAN+U (U = 3 eV on Cu and 2.4 eV on Ni)", "starting_structure": "a calculated one, made by putting other elements into a structure from the Materials Project or the Crystallography Open Database and relaxing it with the learned potential PET-OMat"}, "ground_state": {"method": "r²SCAN+U", "program": "our DFT code", "energy_above_hull_meV_per_atom": 22, "magnetic_order": "antiferromagnetic"}, "notes_on_the_results": {"notes": ["By Löwdin's projections, Cu's d orbitals hold 9.14 electrons, and dxy + dx²−y² − (dxz + dyz)/2 − dz² is −0.81, with z along the axis of Vzz. These counts move charge from anions to cations, so they compare only between sites with like neighbours, and to about 0.03 electron. A positive imbalance makes Vzz more positive, but uneven p orbitals, which aren't counted, often outweigh it.", "The remaining notes are on the crystal's structure and ground state.", "The electrons with a U may settle in several states, and this is the lowest that a search found in this cell."]}, "run_times": {"this_property": ["Our DFT code, r²SCAN+U single point with electric field gradients (20 atoms, 150 k-points, spin-polarised): 46 s on 16 vCPUs (Intel Xeon).", "Our DFT code, r²SCAN+U single point (20 atoms, 150 k-points, spin-polarised): 52 s on 16 vCPUs (Intel Xeon).", "Together these used 26 vCPU-minutes."]}}